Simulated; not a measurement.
{"formula": "YSc9Zr2", "space_group": "P4/mmm", "property": "Bader charges", "method": {"name": "r²SCAN, with Bader's analysis of the density", "program": "our DFT code", "known_error": "In our tests on over 100 crystals, our DFT code's and VASP's mean charges of an element differed by 0.01 e in the median, and by about 0.3 e at most, in perchlorates, where our DFT code's match a calculation with all the electrons."}, "notes": ["Sites are numbered by element in the order of the structure's list, and are given only where an element's atoms differ by 0.05 e or more.", "A Bader charge is not an oxidation state: in a salt it's usually smaller, and in an alloy it also counts how the atoms share the space.", "Our own script averages the atoms' charges, and gives any maximum of the density on a bond between two like atoms of a non-metal or metalloid to those atoms.", "The remaining notes are on the crystal's structure and ground state.", "r²SCAN can give a metal moments that are too large, or that the real one lacks, and can choose the wrong order."], "caution": "Some of these results are doubtful; see the notes after them.", "structure": {"cell": {"a": 4.724, "c": 13.654}, "sites": [["Y", "1a", 0, 0, 0], ["Sc", "1c", 0.5, 0.5, 0], ["Sc", "2e", 0, 0.5, 0.5], ["Sc", "2h", 0.5, 0.5, 0.3379], ["Sc", "4i", 0, 0.5, 0.1798], ["Zr", "2g", 0, 0, 0.3367]], "relaxed_in": "r²SCAN", "starting_structure": "a calculated one from the Alexandria database"}, "values": {"mean_charges_e": null}, "ground_state": {"method": "r²SCAN", "program": "our DFT code", "energy_above_hull_meV_per_atom": 81, "magnetic_order": "antiferromagnetic"}, "notes_on_the_results": {"notes": ["A run for this analysis departs from the ground state's: a moment differs by 0.59 μB. So one of the two isn't converged, or they are in different states. For that reason its figures, which follow, don't count as the crystal's values.", "Bader charges, in e, as each element's mean: Y +0.56, Sc +0.51 and Zr −2.57.", "Where an element's atoms differ, their charges by site are: Sc1 −0.73, Sc2 +0.82, Sc3 +0.72, Sc4 +0.53 to +0.59 and Zr −2.60 to −2.54.", "The atoms' regions have mean volumes, in Å³, of: Y 25.5, Sc 20.7 and Zr 46.5.", "The remaining notes are on the crystal's structure and ground state.", "In its magnetic order, a distortion shifts atoms by up to 0.08 Å, which is averaged out in the structure that is given."]}, "run_times": {"this_property": ["Our DFT code, r²SCAN single point with Bader charges (24 atoms, 144 k-points, spin-polarised): 14 min on 16 vCPUs (AMD EPYC)."]}}